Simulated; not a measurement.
{"title": "Mg(C₅H₅)₂(g) → MgC₅H₅* + C₅H₅*, at two top atoms that face each other across a trough (bare Al and bare N) on AlN(10-10)", "sort": "dissociative adsorption", "process": "epitaxy on AlN from the vapour, or its doping, pretreatment or contamination", "equation": "Mg(C₅H₅)₂(g) → MgC₅H₅* + C₅H₅*", "surface": "AlN(10-10): the unreconstructed m-plane. It is clean. The site is two top atoms that face each other across a trough (Al and N), which are bare. In the equation, * marks a group on the surface.", "molecules": ["magnesocene"], "series": [{"series": "dissociative adsorption, as the reaction changes (crystal: AlN; face: (10-10); cover of the other sites: none; at two top atoms that face each other across a trough (bare Al and bare N))", "what_changes": "the reaction", "here": "Mg(C₅H₅)₂(g) → MgC₅H₅* + C₅H₅*"}, {"series": "dissociative adsorption, as the crystal changes (reaction: Mg(C₅H₅)₂(g) → MgC₅H₅* + C₅H₅*; face: (10-10); cover of the other sites: none; site: two top atoms that face each other across a trough)", "what_changes": "the crystal", "here": "AlN, at two top atoms that face each other across a trough (bare Al and bare N)"}, {"series": "dissociative adsorption, as the site changes (reaction: Mg(C₅H₅)₂(g) → MgC₅H₅* + C₅H₅*; crystal: AlN; face: (10-10); cover of the other sites: none)", "what_changes": "the site", "here": "at two top atoms that face each other across a trough (bare Al and bare N)"}, {"series": "dissociative adsorption, as the face changes (reaction: Mg(C₅H₅)₂(g) → MgC₅H₅* + C₅H₅*; crystal: AlN; cover of the other sites: none; at two top atoms that face each other across a trough (bare Al and bare N))", "what_changes": "the face", "here": "(10-10)"}], "method": {"slab": "The slab has 6 atomic layers, and was built at the bulk's r²SCAN+rVV10 lattice constants. Its lowest two layers are held, as is the underside's ending of H. The top's reconstruction and cover were chosen, and weren't tested against others. For this record DFT relaxed all but the 48 held atoms of the slab's 112 (Al₄₈N₄₈H₁₆), in a periodic cell of 12.42 by 9.95 Å at 90° (1.23 nm²) that is 25 Å high.", "dft": "Plane-wave PAW DFT in our DFT code, with a cutoff of 510 eV (around which the plane waves fade out), a 2×2 mesh of k-points shifted from Γ by 0.5 and 0.5 of a step, Gaussian smearing of 0.02 eV and a dipole correction. Each gas is one molecule in a box, at the same cutoff. Structures were converged on r²SCAN+rVV10's own forces, to 0.03 eV/Å unless a doubt says otherwise, by our optimiser, in which a learned potential only chooses the next point. Each energy is then a single point with a search for lower electronic states, magnetic ones included. The values in HSE06-D3(BJ), rev-vdW-DF2, RPBE and ωB97M-V are such single points on r²SCAN+rVV10's structures, and not those methods' own minima or saddles. RPBE has no dispersion term, so can put a state that dispersion binds, as it does a large adsorbed molecule, far too high.", "search": "Paths were searched with the potential PET-MAD (PET-MAD-S 1.6, learned from r²SCAN without spin), with D3(BJ) added. From 2 choices of reacting atoms it relaxed 94 poses with the bonds half made, tried to climb from 12 of them to saddles, and drove the bonds from 26 other starts, and found 15 paths, repeats included. The choices were of these sorts: MgC₅H₅ goes to the Al atom and C₅H₅ to the N atom; MgC₅H₅ goes to the N atom and C₅H₅ to the Al atom. 2 of the lowest paths were then tried in DFT. The record gives one that runs downhill from the gas if there is one, and otherwise the lowest, preferring those without side reactions. Each saddle has a negative curvature in DFT, and was followed down on both sides. A lower path, or another reaction altogether, may exist. Any barrier between the gas and the path's start wasn't searched for in DFT.", "warnings": "The optimiser's points go through the program's interface for dynamics, which can warn of a trajectory's energy whenever the search jumps to an unrelated structure. A real change of electronic state at a given structure shows against its single point, and is then listed as a doubt."}, "known_errors": ["This sort of step missed our check against measurements. Against 3 measured activation energies of hydrides' and HCl's sticking on Si(001) and Ge(001), with zero-point terms added and the lowest of our mechanisms for each, r²SCAN+rVV10 was off by 0.33 eV on average (98% of their mean size), and too low in each. On the same structures the error was 0.26 eV (77%) in HSE06-D3(BJ), 0.21 eV (62%) in rev-vdW-DF2, 0.19 eV (57%) in RPBE. An apparent activation energy of sticking is only a rough measure of the saddle's energy from the gas.", "In 94 random steps of this kind, a second search with two to four times the tries found a path more than 0.1 eV lower, or one with no barrier, in 6, where barriers averaged 1.0 eV. Six slower ones hadn't ended, and neither search can find a mechanism that wasn't among its routes.", "On our structures, mostly of non-metals, VASP's single points repeated 133 of r²SCAN+rVV10's barriers to 0.008 eV on average (1% of their mean size), and 159 reaction energies to 0.012 eV (1%). A finer k-mesh moved such values by under 0.01 eV on average (under 1%), and by 0.17 eV at most.", "Energies are electronic ones, extrapolated to no smearing, with no zero-point, thermal or entropy terms and no spin–orbit coupling. They hold for this slab and coverage, and the slab's size wasn't varied for this case."], "doubts": ["Some of these results are doubtful; see the notes after them."], "reacting_bonds": {"site_and_mechanism": "MgC₅H₅ goes to the Al atom and C₅H₅ to the N atom", "bonds_to_form": ["Mg113–Al2", "C114–N14"], "bonds_to_break": ["Mg113–C114", "Mg113–C115", "Mg113–C116", "Mg113–C117", "Mg113–C118"]}, "outcome": "One saddle was found on the path. After that the atoms had to be dragged into the product's bonding, and fell out of it when they were let go, so the path's end is no minimum.", "values": [{"quantity": "barrier, for a part of the step", "definition": "The energy of the saddle less that of the adsorbed complex. The path itself starts 0.37 eV above the latter, and no barrier between those two was calculated.", "eV": null}, {"quantity": "saddle's energy from the gas, for a part of the step", "definition": "The energy of the saddle less that of the reactants apart. It's negative where the saddle lies below the gas's level.", "eV": null}, {"quantity": "adsorption energy", "definition": "The energy of the adsorbed complex less that of the reactants apart. It's negative where the gas binds, before it reacts. In that state a ligand has slipped on its centre (Mg113–C124, Mg113–C125 and Mg113–C128 parted). Only places near the reacting sites were searched.", "eV": {"r²SCAN+rVV10": -3.51, "HSE06-D3(BJ)": -3.95, "rev-vdW-DF2": -3.23, "RPBE": -1.39, "ωB97M-V": -3.6}, "agreement": "The slab's 4 methods with dispersion agree on the sign, and span 0.72 eV, or 21% of r²SCAN+rVV10's value. RPBE, without dispersion, has the same sign as r²SCAN+rVV10."}, {"quantity": "reaction energy to the lowest product found", "definition": "The same equation's energy, to the lowest product of a separate search over sites and conformers, which a learned potential proposed and DFT relaxed. No path to that product was calculated. Its route or site, before it relaxed: MgC₅H₅ goes to the Al atom and C₅H₅ to the N atom. In it Al2 is bonded to N6, N23, N22 and H119; N14 is bonded to C114, Al18, Al10 and Al19; Mg113 is bonded to N6, N7, C128, C127 and C124; C114 is bonded to H119, C118, N14 and C115; C115 is bonded to H120, C116 and C114; C116 is bonded to H121, C115 and C117; C117 is bonded to H122, C118 and C116; C118 is bonded to H123, C117 and C114. It's also held by Al10–C125.", "eV": null}], "notes": ["Where two minima follow each other on the path, the saddle between them wasn't located. They can differ in conformation or in bonding.", "No rate is given, since the barrier or the vibrations that were calculated don't support one."], "states": {"about": "All of these are r²SCAN+rVV10's, unless a key names another method. An atom's number is its place in the cell, and a bonded neighbour is any atom within about 1.3 times the sum of the covalent radii, which at a saddle can be a mere contact. Energies count from the surface before the step, with any arriving gas far away. An imaginary wavenumber is from DFT's curvature along a direction that the optimiser's model gave, so its size is a lower limit. Stiff vibrations are the harmonic ones above 1300 cm⁻¹, of the atoms around the reacting bonds alone. A slab's gap and edges are those of the whole thin slab at its k-points, surface states and underside included, so they aren't the material's own. Those points omit Γ, so they can overstate even the slab's gap, and serve only to compare states. Where a molecule has no bound empty level, its LUMO is a state of its box. The dipole is the whole cell's, and is positive where its positive end is on top.", "in_order": [{"state": "the surface before the step", "is": "a minimum", "bonded_neighbours_Å": {"Al2": "N6 1.76, N22 1.84, N23 1.84", "N14": "Al10 1.76, Al19 1.83, Al18 1.83"}, "bader_charges_e": {"Al2": 2.43, "N14": -2.42}, "gap_eV": {"r²SCAN+rVV10": 3.45, "HSE06-D3(BJ)": 4.18}, "band_edges_from_the_vacuum_eV": {"r²SCAN+rVV10": {"highest_filled": -5.82, "lowest_empty": -2.37}, "HSE06-D3(BJ)": {"highest_filled": -6.3, "lowest_empty": -2.12}}, "dipole_e_Å": 0.98}, {"state": "the arriving gas", "is": "a molecule of MgC₁₀H₁₀", "lengths_Å": {"Mg113–C114": 2.32, "Mg113–C115": 2.32, "Mg113–C116": 2.32, "Mg113–C117": 2.32, "Mg113–C118": 2.32}, "bonded_neighbours_Å": {"Mg113": "10 C at 2.32 to 2.32", "C114": "H119 1.08, C118 1.42, C115 1.42, Mg113 2.32", "C115": "H120 1.08, C116 1.42, C114 1.42, Mg113 2.32", "C116": "H121 1.08, C115 1.42, C117 1.42, Mg113 2.32", "C117": "H122 1.08, C118 1.42, C116 1.42, Mg113 2.32", "C118": "H123 1.08, C114 1.42, C117 1.42, Mg113 2.32"}, "bader_charges_e": {"Mg113": 1.71, "C114": -0.2, "C115": -0.2, "C116": -0.2, "C117": -0.2, "C118": -0.2}, "homo_lumo_gap_eV": {"r²SCAN+rVV10": 5.24, "HSE06-D3(BJ)": 5.37}}, {"state": "the adsorbed complex", "is": "a minimum off the path, the lowest that was found with the gas whole, which may lie at another site", "energy_eV": -3.51, "lengths_Å": {"Mg113–C114": 2.67, "Mg113–C115": 2.66, "Mg113–C116": 2.56, "Mg113–C117": 2.49, "Mg113–C118": 2.58, "Mg113–Al26": 2.62, "Mg113–N6": 2.12}, "bonded_neighbours_Å": {"N6": "Al2 1.83, Al26 1.88, Al27 1.89, Mg113 2.12", "Al26": "N38 1.86, N6 1.88, N5 1.88, N30 1.88", "Mg113": "N6 2.12, N5 2.12, C126 2.38, C127 2.38, C117 2.49, C116 2.56, C118 2.58, C115 2.66, C114 2.67", "C114": "H119 1.11, C118 1.41, C115 1.45, Al2 2.34, Mg113 2.67", "C115": "H120 1.11, C116 1.41, C114 1.45, Al1 2.36, Mg113 2.66", "C116": "H121 1.08, C115 1.41, C117 1.41, Mg113 2.56", "C117": "H122 1.08, C118 1.41, C116 1.41, Mg113 2.49", "C118": "H123 1.08, C117 1.41, C114 1.41, Mg113 2.58"}, "bader_charges_e": {"N6": -2.47, "Al26": 2.5, "Mg113": 1.71, "C114": -0.43, "C115": -0.42, "C116": -0.13, "C117": -0.16, "C118": -0.12, "sum over the atoms from the gas": -0.05}, "gap_eV": {"r²SCAN+rVV10": 2.95, "HSE06-D3(BJ)": 3.79}, "dipole_e_Å": 1.49, "other_bonds_since_the_reactants": "Al1–C115, Al2–C114, N5–Mg113, N6–Mg113, Al9–C125 and Al10–C128 formed, and Mg113–C124, Mg113–C125 and Mg113–C128 parted"}, {"state": "the path's start", "is": "a minimum", "energy_eV": -3.14, "lengths_Å": {"Mg113–Al2": 2.93, "C114–N14": 3.9, "Mg113–C114": 2.68, "Mg113–C115": 2.68, "Mg113–C116": 2.48, "Mg113–C117": 2.32, "Mg113–C118": 2.48}, "other_bonds_since_the_reactants": "Al2–C115, Al3–C114, N6–Mg113, N7–Mg113, Al10–C124, Al11–C128 and Mg113–H129 formed, and Mg113–C125, Mg113–C126 and Mg113–C127 parted"}, {"state": "the saddle", "is": "a saddle", "energy_eV": 0.35, "lengths_Å": {"Mg113–Al2": 2.8, "C114–N14": 2.1, "Mg113–C114": 3.65, "Mg113–C115": 2.7, "Mg113–C116": 2.22, "Mg113–C117": 3.45, "Mg113–C118": 4.18}, "angles_deg": {"C114–Mg113–Al2": 50, "C115–Mg113–Al2": 41, "C116–Mg113–Al2": 76, "C117–Mg113–Al2": 83, "C118–Mg113–Al2": 69, "Mg113–C114–N14": 124}, "imaginary_wavenumber_per_cm": 313, "stiff_vibrations_per_cm": [1362, 1388, 1506, 2861, 2978, 3027, 3142, 3217], "bonded_neighbours_Å": {"Al2": "N6 1.84, N22 1.86, N23 1.90, C115 1.95", "N14": "Al10 1.85, Al19 1.87, Al18 1.89", "Mg113": "N6 2.14, N7 2.50, C116 2.22, C128 2.32, C115 2.70", "C114": "H119 1.09, C118 1.44, C115 1.50", "C115": "H120 1.11, C114 1.50, C116 1.55, Al2 1.95, Mg113 2.70", "C116": "H121 1.10, C117 1.45, C115 1.55, Mg113 2.22", "C117": "H122 1.09, C118 1.37, C116 1.45", "C118": "H123 1.08, C117 1.37, C114 1.44"}, "bader_charges_e": {"Al2": 2.47, "N14": -2.12, "Mg113": 1.67, "C114": 0.06, "C115": -0.65, "C116": -0.47, "C117": -0.02, "C118": -0.07, "sum over the atoms from the gas": -0.34}, "gap_eV": {"r²SCAN+rVV10": 2.02, "HSE06-D3(BJ)": 2.65}, "dipole_e_Å": 1.08, "other_bonds_since_the_reactants": "Al2–C115, N6–Mg113, N7–Mg113 and Al10–C124 formed, and Mg113–C125, Mg113–C126 and Mg113–C127 parted"}, {"state": "intermediate 1", "is": "a minimum", "energy_eV": -0.37, "lengths_Å": {"Mg113–Al2": 2.82, "C114–N14": 1.54, "Mg113–C114": 3.87, "Mg113–C115": 2.9, "Mg113–C116": 2.28, "Mg113–C117": 3.58, "Mg113–C118": 4.37}, "other_bonds_since_the_reactants": "Al2–C115, N6–Mg113, N7–Mg113, Al10–C124 and Al19–C114 formed, and Mg113–C124, Mg113–C125, Mg113–C126 and Mg113–C127 parted"}, {"state": "the path's end", "is": "no minimum, but the point to which the atoms were dragged", "energy_eV": -0.09, "lengths_Å": {"Mg113–Al2": 2.88, "C114–N14": 1.52, "Mg113–C114": 4.14, "Mg113–C115": 3.29, "Mg113–C116": 2.83, "Mg113–C117": 3.98, "Mg113–C118": 4.7}, "other_bonds_since_the_reactants": "Al2–C115, N6–Mg113, N7–Mg113, Al10–C124 and Al19–C114 formed, and Mg113–C125, Mg113–C126 and Mg113–C127 parted"}]}, "structures": {"about": "Positions in Å of the reacting groups and the atoms that hold them, with the vacuum along +z. The slab is periodic in its plane, so two bonded atoms may be printed a cell apart. The minima and saddles are r²SCAN+rVV10's.", "the path's start": "Al2 4.70 2.49 13.62; Al3 7.71 2.49 13.61; N6 4.76 4.31 13.79; N7 7.66 4.31 13.79; Al10 4.73 7.58 13.70; Al11 7.68 7.58 13.70; N14 4.67 -0.58 13.69; Al18 3.11 -0.05 12.94; Al19 6.21 -0.04 12.87; N22 3.12 1.87 12.90; N23 6.21 1.85 12.78; Mg113 6.21 4.34 15.32; C114 6.92 1.80 15.80; C115 5.48 1.80 15.80; C116 5.05 2.70 16.79; C117 6.20 3.29 17.39; C118 7.34 2.71 16.80; H119 7.50 0.98 15.35; H120 4.91 0.97 15.35; H121 4.02 2.93 17.04; H122 6.19 4.02 18.18; H123 8.37 2.94 17.05; C124 5.47 6.80 15.72; C125 5.08 7.76 16.67; C126 6.22 8.38 17.21; C127 7.35 7.76 16.67; C128 6.96 6.80 15.72; H129 4.80 6.00 15.38; H130 4.06 8.03 16.89; H131 6.22 9.21 17.89; H132 8.37 8.03 16.89; H133 7.63 6.00 15.38", "the saddle": "Al2 4.61 2.49 13.65; Al3 7.72 2.54 13.47; N6 4.71 4.33 13.74; N7 7.66 4.30 13.83; Al10 4.69 7.53 13.87; Al11 7.74 7.59 13.52; N14 4.69 -0.57 13.85; Al18 3.11 -0.03 12.98; Al19 6.21 -0.04 12.88; N22 3.08 1.86 12.81; N23 6.19 1.85 12.79; Mg113 5.84 4.14 15.54; C114 5.43 0.51 15.49; C115 4.59 1.75 15.45; C116 5.04 2.46 16.76; C117 5.52 1.36 17.57; C118 5.65 0.19 16.87; H119 6.37 0.46 14.95; H120 3.55 1.41 15.63; H121 4.28 3.09 17.25; H122 5.82 1.47 18.60; H123 6.18 -0.69 17.23; C124 4.78 6.62 15.75; C125 4.09 7.04 16.94; C126 4.97 7.08 18.00; C127 6.25 6.67 17.54; C128 6.16 6.35 16.20; H129 4.24 5.84 15.19; H130 3.03 7.23 17.00; H131 4.74 7.38 19.02; H132 7.15 6.66 18.13; H133 7.03 6.13 15.57"}, "notes_on_the_results": {"doubts": ["Another proposed path, which might be lower, came to nothing in DFT. It reacted in another way first.", "In the saddle the molecule comes within 2.6 Å of its periodic image, so the values are those of a crowded layer.", "The path starts where Mg113–C125, Mg113–C126 and Mg113–C127 parted already. No path up to there was converged, so a higher saddle may come first."]}, "run_times": ["relaxations with the learned potential PET-MAD and D3(BJ) (112 atoms): 51 s on 8 vCPUs (AMD EPYC).", "search for the step's paths with the learned potential PET-MAD and D3(BJ) (133 atoms): 8,512 s on 16 vCPUs (AMD EPYC).", "r²SCAN+rVV10 relaxation in our DFT code, with the learned potential PET-MAD choosing the steps, 6 runs (112 to 133 atoms): 81 to 390 s each on 16 vCPUs (AMD EPYC, Intel Xeon).", "r²SCAN+rVV10 single point in our DFT code, with a search for lower electronic states, 10 runs (112 to 133 atoms): 108 to 903 s each on 16 vCPUs (AMD EPYC, Intel Xeon).", "r²SCAN+rVV10 relaxation of a molecule in our DFT code, with the learned potential PET-MAD choosing the steps (21 atoms): 46 s on 8 vCPUs (AMD EPYC).", "r²SCAN+rVV10 single point of a molecule in our DFT code, with a search for lower electronic states (21 atoms): 45 s on 8 vCPUs (AMD EPYC).", "r²SCAN+rVV10 search for saddles and their ends in our DFT code, with the learned potential PET-MAD choosing the steps, 4 runs (133 atoms): 701 to 28,899 s each on 16 vCPUs (AMD EPYC, Intel Xeon).", "rev-vdW-DF2 single point of a molecule in our DFT code, with a search for lower electronic states (21 atoms): 21 s on 8 vCPUs (AMD EPYC).", "RPBE single point of a molecule in our DFT code, with a search for lower electronic states (21 atoms): 12 s on 8 vCPUs (AMD EPYC).", "HSE06-D3(BJ) single point of a molecule in our DFT code, with a search for lower electronic states (21 atoms): 11 s on one H200.", "ωB97M-V single point of a molecule in our DFT code, with a search for lower electronic states (21 atoms): 17 s on one H200.", "rev-vdW-DF2 single point in our DFT code, with a search for lower electronic states, 2 runs (112 to 133 atoms): 79 to 507 s each on 16 vCPUs (AMD EPYC, Intel Xeon).", "RPBE single point in our DFT code, with a search for lower electronic states, 2 runs (112 to 133 atoms): 56 to 180 s each on 16 vCPUs (AMD EPYC).", "HSE06-D3(BJ) single point in our DFT code, with a search for lower electronic states (112 atoms): 18 s on one H200.", "ωB97M-V single point in our DFT code, with a search for lower electronic states (112 atoms): 44 s on one H200.", "rev-vdW-DF2 single points on 2 structures in our DFT code, with a search for lower electronic states (133 atoms): 172 s on 16 vCPUs (Intel Xeon 6975P-C).", "RPBE single points on 2 structures in our DFT code, with a search for lower electronic states (133 atoms): 142 s on 16 vCPUs (Intel Xeon 6975P-C).", "HSE06-D3(BJ) single points on 2 structures in our DFT code, with a search for lower electronic states (133 atoms): 35 s on one H100.", "ωB97M-V single points on 2 structures in our DFT code, with a search for lower electronic states (133 atoms): 103 s on one H100.", "r²SCAN+rVV10 force constants by finite differences in our DFT code, 3 runs (112 to 133 atoms): 981 to 2,223 s each on 16 vCPUs (Intel Xeon, Intel Xeon 6975P-C, Intel Xeon Platinum 8488C).", "r²SCAN+rVV10 force constants by finite differences in our DFT code (21 atoms): 207 s on 8 vCPUs (AMD EPYC).", "search for the lowest product with the learned potential PET-MAD and D3(BJ) (133 atoms): 473 s on 16 vCPUs (AMD EPYC).", "HSE06-D3(BJ) single point in our DFT code, with a search for lower electronic states (133 atoms): 22 s on one H100."]}